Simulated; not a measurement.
{"formula": "C12H11NO7", "space_group": "P-1", "property": "electric field gradients and quadrupole couplings", "method": {"name": "r²SCAN+rVV10", "program": "dft", "known_error": "In our tests on 74 crystals, 83 quadrupole couplings of various elements lay typically 10% from the measured ones, and within 25% four times in five, though small ones can be far off."}, "notes": ["The gradients are for atoms at rest. Vzz is the tensor's principal value of largest size. A coupling is the size of eQVzz/h, for the isotope's tabulated quadrupole moment Q (Stone, IAEA, INDC(NDS)-0833, 2021). A site's number counts its element's sites in the structure's order.", "Our tests had no ²H, and no ¹⁴N in a molecule. Where water or a CH₃, NH₃ or NH₄ group turns, a measured coupling is an average, and can be far smaller.", "The remaining notes are on the crystal's structure and ground state.", "In a crystal of molecules, the gap in r²SCAN+rVV10 was typically 35 to 45% narrower than by G₀W₀ in our tests."], "caution": "Some of these results are doubtful; see the notes after them.", "structure": {"cell": {"a": 7.648, "b": 7.768, "c": 11.552, "alpha": 80.84, "beta": 76.67, "gamma": 62.11}, "sites": [["C", "2i", 0.0181, 0.19, 0.1373], ["C", "2i", 0.0513, 0.6909, 0.0613], ["C", "2i", 0.0691, 0.1699, 0.0142], ["C", "2i", 0.0795, 0.9473, 0.324], ["C", "2i", 0.143, 0.9933, 0.6395], ["C", "2i", 0.1555, 0.6487, 0.8154], ["C", "2i", 0.1538, 0.0397, 0.214], ["C", "2i", 0.222, 0.5321, 0.0119], ["C", "2i", 0.2222, 0.7432, 0.3635], ["C", "2i", 0.277, 0.509, 0.8901], ["C", "2i", 0.2495, 0.4689, 0.4906], ["C", "2i", 0.4034, 0.0474, 0.6769], ["H", "2i", 0.0123, 0.703, 0.1566], ["H", "2i", 0.1946, 0.6313, 0.7203], ["H", "2i", 0.1462, 0.4269, 0.5551], ["H", "2i", 0.2046, 0.046, 0.9774], ["H", "2i", 0.3059, 0.9499, 0.1691], ["H", "2i", 0.3551, 0.4822, 0.5333], ["H", "2i", 0.3314, 0.3651, 0.4213], ["H", "2i", 0.4116, 0.3847, 0.8539], ["H", "2i", 0.4125, 0.143, 0.7316], ["H", "2i", 0.4519, 0.08, 0.5834], ["H", "2i", 0.4931, 0.895, 0.7027], ["O", "2i", 0.1242, 0.6573, 0.4387], ["O", "2i", 0.1419, 0.0901, 0.3301], ["O", "2i", 0.193, 0.0907, 0.6997], ["O", "2i", 0.2573, 0.874, 0.5682], ["O", "2i", 0.3008, 0.4098, 0.1984], ["O", "2i", 0.4021, 0.6736, 0.3307], ["O", "2i", 0.4848, 0.2326, 0.0486], ["N", "2i", 0.3444, 0.3816, 0.0918]], "relaxed_in": "r²SCAN+rVV10", "starting_structure": "a measured one from the Crystallography Open Database"}, "values": {"sites": {"C1": {"Vzz_1e21_V_per_m2": 2.98, "asymmetry": 0.41}, "C2": {"Vzz_1e21_V_per_m2": 3.46, "asymmetry": 0.26}, "C3": {"Vzz_1e21_V_per_m2": 2.99, "asymmetry": 0.12}, "C4": {"Vzz_1e21_V_per_m2": 2.83, "asymmetry": 0.09}, "C5": {"Vzz_1e21_V_per_m2": 3.11, "asymmetry": 0.94}, "C6": {"Vzz_1e21_V_per_m2": 3.07, "asymmetry": 0.19}, "C7": {"Vzz_1e21_V_per_m2": 3.13, "asymmetry": 0.62}, "C8": {"Vzz_1e21_V_per_m2": -3.13, "asymmetry": 0.68}, "C9": {"Vzz_1e21_V_per_m2": 3.08, "asymmetry": 0.85}, "C10": {"Vzz_1e21_V_per_m2": 3.47, "asymmetry": 0.27}, "C11": {"Vzz_1e21_V_per_m2": 5.41, "asymmetry": 0.04}, "C12": {"Vzz_1e21_V_per_m2": 5.45, "asymmetry": 0.05}, "H1": {"Vzz_1e21_V_per_m2": 2.82, "asymmetry": 0.03, "isotope": "2H", "quadrupole_coupling_size_MHz": 0.195, "highest_NQR_line_MHz": 0.148}, "H2": {"Vzz_1e21_V_per_m2": 2.84, "asymmetry": 0.06, "isotope": "2H", "quadrupole_coupling_size_MHz": 0.196, "highest_NQR_line_MHz": 0.15}, "H3": {"Vzz_1e21_V_per_m2": 2.77, "asymmetry": 0.11, "isotope": "2H", "quadrupole_coupling_size_MHz": 0.191, "highest_NQR_line_MHz": 0.149}, "H4": {"Vzz_1e21_V_per_m2": 2.78, "asymmetry": 0.07, "isotope": "2H", "quadrupole_coupling_size_MHz": 0.192, "highest_NQR_line_MHz": 0.147}, "H5": {"Vzz_1e21_V_per_m2": 2.7, "asymmetry": 0.08, "isotope": "2H", "quadrupole_coupling_size_MHz": 0.186, "highest_NQR_line_MHz": 0.143}, "H6": {"Vzz_1e21_V_per_m2": 2.7, "asymmetry": 0.08, "isotope": "2H", "quadrupole_coupling_size_MHz": 0.187, "highest_NQR_line_MHz": 0.144}, "H7": {"Vzz_1e21_V_per_m2": 2.76, "asymmetry": 0.1, "isotope": "2H", "quadrupole_coupling_size_MHz": 0.19, "highest_NQR_line_MHz": 0.148}, "H8": {"Vzz_1e21_V_per_m2": 2.85, "asymmetry": 0.03, "isotope": "2H", "quadrupole_coupling_size_MHz": 0.197, "highest_NQR_line_MHz": 0.149}, "H9": {"Vzz_1e21_V_per_m2": 2.83, "asymmetry": 0.1, "isotope": "2H", "quadrupole_coupling_size_MHz": 0.195, "highest_NQR_line_MHz": 0.151}, "H10": {"Vzz_1e21_V_per_m2": 2.74, "asymmetry": 0.08, "isotope": "2H", "quadrupole_coupling_size_MHz": 0.189, "highest_NQR_line_MHz": 0.146}, "H11": {"Vzz_1e21_V_per_m2": 2.7, "asymmetry": 0.09, "isotope": "2H", "quadrupole_coupling_size_MHz": 0.186, "highest_NQR_line_MHz": 0.144}, "O1": {"Vzz_1e21_V_per_m2": 15.1, "asymmetry": 0.35, "isotope": "17O", "quadrupole_coupling_size_MHz": 9.36, "highest_NQR_line_MHz": 2.75}, "O2": {"Vzz_1e21_V_per_m2": -21.8, "asymmetry": 0.2, "isotope": "17O", "quadrupole_coupling_size_MHz": 13.5, "highest_NQR_line_MHz": 4.02}, "O3": {"Vzz_1e21_V_per_m2": 15.1, "asymmetry": 0.35, "isotope": "17O", "quadrupole_coupling_size_MHz": 9.36, "highest_NQR_line_MHz": 2.74}, "O4": {"Vzz_1e21_V_per_m2": -14.8, "asymmetry": 0.07, "isotope": "17O", "quadrupole_coupling_size_MHz": 9.18, "highest_NQR_line_MHz": 2.75}, "O5": {"Vzz_1e21_V_per_m2": -22.3, "asymmetry": 0.64, "isotope": "17O", "quadrupole_coupling_size_MHz": 13.8, "highest_NQR_line_MHz": 3.88}, "O6": {"Vzz_1e21_V_per_m2": -13.8, "asymmetry": 0.06, "isotope": "17O", "quadrupole_coupling_size_MHz": 8.57, "highest_NQR_line_MHz": 2.57}, "O7": {"Vzz_1e21_V_per_m2": -22.1, "asymmetry": 0.69, "isotope": "17O", "quadrupole_coupling_size_MHz": 13.7, "highest_NQR_line_MHz": 3.81}, "N": {"Vzz_1e21_V_per_m2": -2.58, "asymmetry": 0.03, "Vzz_axis": "at 61° to its shortest bond (to O)", "isotope": "14N", "quadrupole_coupling_size_MHz": 1.27, "highest_NQR_line_MHz": 0.964}}}, "ground_state": {"method": "r²SCAN+rVV10", "program": "dft", "energy_above_hull_meV_per_atom": 378, "magnetic_order": "none"}, "notes_on_the_results": {"notes": ["By Löwdin's projections, N's p orbital along the axis of Vzz holds 1.13 electrons, and the two across it 1.06 each on average. These counts move charge from anions to cations, so they compare only between sites with like neighbours, and to about 0.03 electron. In our tests an imbalance of under 0.2 electron followed the gradient poorly.", "Where the asymmetry is near 1, Vzz's sign and axis say little."]}, "run_times": {"this_property": ["r²SCAN+rVV10 single point with electric field gradients (62 atoms, 75 k-points): 17 s on 16 vCPUs (AMD EPYC).", "r²SCAN+rVV10 single point (62 atoms, 75 k-points): 27 s on 16 vCPUs (AMD EPYC).", "Together these used 12 vCPU-minutes."]}}